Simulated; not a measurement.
{"film": "amorphous In–Ga–Zn oxide (In:Ga:Zn = 5:1:6)", "defect": "one H in an oxygen vacancy", "method": "Plane-wave PAW DFT in VASP 6.6.1, with the potentials In_d, Ga_d_GW, Zn, O and H, at 450 eV, in a periodic amorphous cell of about 72 metal atoms, made self-consistent at the one k-point (¼, ¼, ¼). Each run begins with a rough one in PBEsol, which in a charged cell gives a BRMIX warning, as it starts from neutral atoms. Every run is a single point at a structure that r²SCAN relaxed in our DFT code, in a cell that a learned potential had quenched. A defect's structure is a minimum from a search about one site. It needn't be the lowest there, nor its charge the stable one. The cell has one defect for about 100 O, and a uniform background cancels any charge. Its O are matched to the perfect film's by the least movement, which also names any vacant site, and a distance from the defect is from the nearest of that site and its H. r²SCAN and LAK are meta-GGAs, and HSE06 is a screened hybrid. A hyperfine coupling, as ESR or ENDOR sees it, is between the cell's one unpaired electron and a nucleus, with the atoms at rest, scalar relativity and no spin–orbit coupling. It has an isotropic (Fermi contact) part and a dipolar one, and its principal values include both. The core's polarisation is included for O, and left out for the metals. The nuclear g-factors are 5.586 for ¹H, −0.758 for ¹⁷O, 1.231 for ¹¹⁵In, 1.344 for ⁶⁹Ga and 0.350 for ⁶⁷Zn, from PySCF's table. An atom's spin is that within its own sphere, so the atoms' spins add up to less than one, and H's small sphere holds only about 37% of a neutral H atom's. The spread is the share of the atoms over which the spin lies, by the participation ratio of their spins' sizes. The pattern's standard deviation is that in field of all the ESR lines together, resolved splittings included, from the couplings of all the cell's In, Ga and H, taken as those isotopes, over all directions, at a g of 2 and in a much greater field. It isn't one line's width, and where one nucleus gives most of it, ESR may see separate lines. In, Ga and Zn count as bonded to O within 2.65, 2.35 and 2.5 Å, and to H within 2.45, 2.2 and 2.25, and H to O within 1.3.", "film's_making": "The film is modelled by 7 cubic, periodic and stoichiometric cells of 162 atoms, with no surface and no hydrogen of their own. A learned potential cooled each from a melt, at 10 K/ps from 1,900 to 700 K, at no pressure. 1 more of this film's cells was dropped for beginning to crystallise. r²SCAN relaxed the cells to zero pressure, though a cube keeps a shear stress of about 1 GPa, and aged them: it put a vacancy (neutral, and +2) or a proton at each O, or a hydride beside each metal atom, relaxed, undid that and relaxed again, and kept any form that was over 0.04 eV lower with no O–O or metal–metal bond. A wider search can still find lower ones. A sputtered or ALD film isn't made so, and its structure may differ.", "known_errors": "Such a form is almost never the stable one, and many sites have none. Of about 2,100, 99% lay over the mean of the two neighbouring charges in HSE06, and a neutral H atom by 1.7 to 3.2 eV. In eight small radicals in r²SCAN, each element's largest principal values were on average within 3% of those of PySCF with all electrons. In another, whose spin lies in a p orbital of O, r²SCAN's isotropic part there was 50% too large, and HSE06's 4%. At a Zn with spin in its d shell, the core's term that is left out can exceed the isotropic coupling. In six defects' cells in r²SCAN, four k-points moved the largest isotropic coupling by at most 3%, though in three the gap closed, so a larger cell, which wasn't tried, might not hold the electron so. LAK's and HSE06's values are at r²SCAN's structure, and would differ at their own. No second code has repeated a film.", "lab_check": "Against the largest principal values at ten nuclei, of interstitial Zn in ZnSe, H in CaF₂, muonium in MgO and the radicals ZnH, GaO and InO, HSE06's median miss was 5%, with eight within 30%, which passes our bars of 15% and three quarters. r²SCAN's was 5%, and LAK's 6%. But the only Ga and In among them, in GaO and InO, were 46 and 68% too small in HSE06, 30 and 44% in r²SCAN, and 10 and 12% in LAK. We found no measured coupling of a vacancy, or in a film.", "series": "Hyperfine couplings: single H atoms in oxygen vacancies in amorphous In–Ga–Zn oxide (In:Ga:Zn = 5:1:6)", "cell": {"name": "cell 2, site 145", "atoms_with_no_defect": "In30 Ga6 Zn36 O90", "side_Å": 12.76, "film's_density_g/cm³": 6.14}, "charge": "0", "hydrogen_is": "H on metal", "metals_about_the_vacant_site_in_the_perfect_film": "In3", "atoms_within_4_Å_of_the_defect_or_described_below,_by_their_numbers_in_this_cell,_xyz_in_Å": "the vacant site: 1.01 -1.74 2.88; H 161: 0.00 0.00 0.00; In 3: 0.98 0.34 1.57; In 7: -0.81 -1.69 3.59; In 2: -0.83 -1.45 -1.12; In 23: 0.14 1.76 -1.23; In 21: 1.66 -3.23 1.25; O 118: -1.29 0.51 -2.02; O 102: 0.74 2.33 0.70; O 119: 2.22 -1.23 0.62; O 78: -2.52 -1.10 0.20; O 122: -0.97 0.34 2.57; In 15: 3.38 -2.56 4.17; O 141: 0.92 -1.64 -2.22; Zn 44: -2.56 0.45 1.35; O 96: -0.30 -0.33 5.10; O 115: -0.35 -2.94 0.42; O 85: 3.64 -2.99 2.15; O 103: 2.14 1.10 -1.92; O 155: 0.91 -4.80 2.50; O 114: -0.87 -3.56 4.72; O 80: 3.35 -0.62 4.86; O 79: 2.96 0.92 2.15; Zn 60: 2.47 0.96 4.40; In 8: 2.86 -1.04 -1.59; O 156: -2.73 2.20 0.56; O 152: 2.62 -4.28 4.83; Zn 39: 4.06 -0.62 1.33; In 4: 0.65 -4.98 4.55; Zn 41: -2.19 -2.83 1.13; O 101: 1.03 1.95 3.68; Ga 34: -0.74 1.34 4.26; O 94: -2.75 -2.47 2.96", "about_this_form": ["A wider search in r²SCAN has since found a lower form at this site and charge.", "In r²SCAN this form's highest filled level lies over the conduction edge or within 0.3 eV of it, so in a larger cell the band may take its electrons."], "electrons": "one more than O²⁻, OH⁻, H⁻ and H₂ need", "spin's_spread": {"r²SCAN": 0.059, "LAK": 0.053, "HSE06": 0.046}, "atom_with_the_most_spin_in_its_sphere": {"r²SCAN": "In 7", "LAK": "In 7", "HSE06": "In 7"}, "nuclei,_which_are_any_H_and_the_atoms_with_the_most_spin_or_contact_density": [{"nucleus": "¹H of atom 161", "neighbours_(and_how_many_O_each_metal_has)": "In at 1.88 Å (4 O), In at 2.01 Å (5 O), In at 2.15 Å (5 O); nearest O at 2.45 and 2.54 Å", "spin_in_s,_p_and_d": {"r²SCAN": "0.006 0.000 0.000", "LAK": "0.005 0.000 0.000", "HSE06": "0.005 0.000 0.000"}, "isotropic_coupling_MHz": {"r²SCAN": 22.6, "LAK": 17.8, "HSE06": 18.7}, "principal_values_MHz": {"r²SCAN": [21.5, 21.8, 24.4], "LAK": [16.6, 16.9, 19.7], "HSE06": [17.5, 17.8, 20.8]}}, {"nucleus": "¹¹⁵In of atom 7", "neighbours": "O at 2.09, 2.18, 2.19 and 2.27 Å; nearest metal Zn at 3.03 Å", "from_the_defect_Å": 1.96, "in_the_perfect_film": "O at 2.08, 2.15, 2.15, 2.18 and 2.22 Å; nearest metal Ga at 3.02 Å", "moved_from_there_Å": 0.21, "spin_in_s,_p_and_d": {"r²SCAN": "0.091 0.067 0.007", "LAK": "0.097 0.076 0.004", "HSE06": "0.107 0.067 0.008"}, "isotropic_coupling_MHz": {"r²SCAN": 2819, "LAK": 2856, "HSE06": 3025}, "principal_values_MHz": {"r²SCAN": [2742, 2749, 2965], "LAK": [2772, 2779, 3016], "HSE06": [2944, 2950, 3182]}}, {"nucleus": "¹⁷O of atom 122", "neighbours_(and_how_many_O_each_metal_has)": "Ga at 1.97 Å (5 O), Zn at 2.01 Å (4 O), In at 2.19 Å (4 O), In at 2.27 Å (4 O)", "from_the_defect_Å": 2.77, "in_the_perfect_film": "Ga at 1.94 Å (5 O), Zn at 1.98 Å (4 O), In at 2.21 Å (6 O), In at 2.22 Å (5 O)", "moved_from_there_Å": 0.17, "spin_in_s,_p_and_d": {"r²SCAN": "0.006 0.057 0.000", "LAK": "0.006 0.061 0.000", "HSE06": "0.007 0.058 0.000"}, "isotropic_coupling_MHz": {"r²SCAN": -56.8, "LAK": -60.1, "HSE06": -60.7}, "principal_values_MHz": {"r²SCAN": [-45.2, -45.7, -79.5], "LAK": [-48.8, -49.3, -82.3], "HSE06": [-48.1, -48.9, -85.0]}}, {"nucleus": "¹⁷O of atom 96", "neighbours_(and_how_many_O_each_metal_has)": "Ga at 1.92 Å (5 O), Zn at 1.96 Å (4 O), In at 2.09 Å (4 O)", "from_the_defect_Å": 2.94, "in_the_perfect_film": "Ga at 1.91 Å (5 O), Zn at 1.94 Å (4 O), In at 2.08 Å (5 O)", "moved_from_there_Å": 0.2, "spin_in_s,_p_and_d": {"r²SCAN": "0.004 0.044 0.000", "LAK": "0.004 0.046 0.000", "HSE06": "0.004 0.043 0.000"}, "isotropic_coupling_MHz": {"r²SCAN": -30.9, "LAK": -33.0, "HSE06": -31.1}, "principal_values_MHz": {"r²SCAN": [-21.7, -22.2, -48.8], "LAK": [-24.2, -24.4, -50.5], "HSE06": [-21.9, -22.4, -49.0]}}, {"nucleus": "¹¹⁵In of atom 3", "neighbours": "O at 2.14, 2.18, 2.19 and 2.21 Å; H at 1.88 Å; nearest metal In at 3.10 Å", "from_the_defect_Å": 1.88, "in_the_perfect_film": "O at 2.14, 2.14, 2.21, 2.21, 2.23 and 2.30 Å; nearest metal In at 3.08 Å", "moved_from_there_Å": 0.47, "spin_in_s,_p_and_d": {"r²SCAN": "0.005 0.005 0.003", "LAK": "0.003 0.004 0.003", "HSE06": "0.006 0.006 0.003"}, "isotropic_coupling_MHz": {"r²SCAN": 147, "LAK": 103, "HSE06": 154}, "principal_values_MHz": {"r²SCAN": [137, 138, 166], "LAK": [92, 95, 123], "HSE06": [143, 144, 175]}}, {"nucleus": "¹¹⁵In of atom 21", "neighbours": "O at 2.10, 2.15, 2.16, 2.19 and 2.20 Å; nearest metal Zn at 2.99 Å", "from_the_defect_Å": 2.3, "in_the_perfect_film": "O at 2.09, 2.09, 2.11, 2.16 and 2.22 Å; nearest metal Zn at 2.96 Å", "moved_from_there_Å": 0.26, "spin_in_s,_p_and_d": {"r²SCAN": "0.003 0.004 0.004", "LAK": "0.002 0.002 0.005", "HSE06": "0.004 0.004 0.004"}, "isotropic_coupling_MHz": {"r²SCAN": 101, "LAK": 48, "HSE06": 114}, "principal_values_MHz": {"r²SCAN": [92, 93, 118], "LAK": [38, 39, 66], "HSE06": [104, 105, 133]}}, {"nucleus": "¹¹⁵In of atom 15", "neighbours": "O at 2.00, 2.06, 2.08 and 2.09 Å; nearest metal Zn at 3.03 Å", "from_the_defect_Å": 2.82, "in_the_perfect_film": "O at 2.05, 2.07, 2.16, 2.19 and 2.22 Å; nearest metal In at 3.14 Å", "moved_from_there_Å": 0.65, "spin_in_s,_p_and_d": {"r²SCAN": "0.002 0.001 0.002", "LAK": "0.001 0.000 0.002", "HSE06": "0.002 0.001 0.002"}, "isotropic_coupling_MHz": {"r²SCAN": 54.5, "LAK": 25.0, "HSE06": 48.4}, "principal_values_MHz": {"r²SCAN": [50.6, 51.7, 61.2], "LAK": [21.2, 22.5, 31.4], "HSE06": [44.3, 45.1, 55.8]}}], "ESR_pattern's_standard_deviation_mT": {"whole": {"r²SCAN": 290.2, "LAK": 293.6, "HSE06": 311.4}, "without_the_nucleus_that_adds_most": {"r²SCAN": 21.6, "LAK": 14.0, "HSE06": 22.0}}, "run_times": ["r²SCAN single point with spin, and hyperfine couplings, in VASP (162 atoms): 2,393 s on 16 vCPUs (AMD EPYC).", "LAK single point with spin, and hyperfine couplings, in VASP (162 atoms): 2,914 s on 16 vCPUs (AMD EPYC).", "HSE06 single point with spin, and hyperfine couplings, in VASP (162 atoms): 2,709 s on 32 vCPUs (Intel Xeon)."]}